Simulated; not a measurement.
{"formula": "La2AgZn4In3", "space_group": "P-4m2", "property": "plasma frequency and Fermi velocity", "method": {"name": "r²SCAN", "program": "The DFT code and BoltzTraP2 26.3.1", "known_error": "In our tests on 28 metals, its plasma frequencies missed the measured ones by 13% in the median and were mostly too high, most of all in the magnets Fe and FeSn, at 1.7 and 2.6 times the measured."}, "notes": ["BoltzTraP2 interpolated the bands from 594 irreducible k-points. The sums over the Fermi surface are at 300 K, without spin–orbit coupling. The plasma frequency is Drude's, unscreened. All electrons are taken to have one mean free path λ, which isn't calculated. Correlations that make electrons heavier are left out."], "structure": {"cell": {"a": 4.504, "c": 11.033}, "sites": [["La", "2g", 0, 0.5, 0.253], ["Ag", "1a", 0, 0, 0], ["Zn", "1c", 0.5, 0.5, 0.5], ["Zn", "1d", 0, 0, 0.5], ["Zn", "2g", 0, 0.5, 0.8691], ["In", "1b", 0.5, 0.5, 0], ["In", "2g", 0, 0.5, 0.634]], "relaxed_in": "r²SCAN", "starting_structure": "a calculated one from the Alexandria database"}, "values": {"plasma_frequency_eV": 4.42, "rms_fermi_velocity_1e5_m_per_s": 6.81, "resistivity_times_mean_free_path_1e-16_ohm_m2": 17.9, "lowest_plasma_frequency_eV": 4.11, "highest_plasma_frequency_eV": 4.57, "resistivity_times_mean_free_path_along_best_axis_1e-16_ohm_m2": 16.0, "resistivity_times_mean_free_path_along_worst_axis_1e-16_ohm_m2": 23.5}, "ground_state": {"method": "r²SCAN", "program": "dft", "energy_above_hull_meV_per_atom": 33, "magnetic_order": "none"}, "notes_on_the_results": {"notes": ["The plasma frequency is 4.57 eV in the ab plane and 4.11 along c, with a root mean square of 4.42. On their own k-mesh, these sums have 0.36 states per eV and atom at the Fermi level.", "The resistivity times λ is 16.0 × 10⁻¹⁶ Ω m² in the ab plane and 23.5 along c, with a harmonic mean of 17.9."]}, "run_times": {"this_property": ["r²SCAN single point with band energies (10 atoms, 196 k-points, bands at 42 k-points): 18 s on 4 vCPUs (AMD EPYC).", "r²SCAN single point with band energies, 6 runs (10 atoms, 196 k-points): from 12 s (bands at 105 k-points) to 44 s (bands at 320 k-points) on 16 vCPUs (AMD EPYC), summing to 2.6 min.", "BoltzTraP2, band interpolation and Boltzmann transport, 4 runs (10 atoms, 6 bands): from 5 s (42 irreducible k-points) to 10 s (594 irreducible k-points) on 4 vCPUs (Intel Xeon), summing to 27 s.", "Together these used 45 vCPU-minutes."]}}